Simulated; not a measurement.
{"formula": "FeN", "space_group": "F-43m", "property": "altermagnetism and spin splitting", "method": {"name": "r²SCAN", "program": "dft", "known_error": "Its classing of a given order agreed with a second analysis for all 137 antiferromagnets in our tests, so it is as sure as the calculated order and structure."}, "notes": ["These values belong to the calculated collinear order, which may well not be the real one, and another order would have others.", "The remaining notes are on the crystal's structure and ground state.", "r²SCAN can choose the wrong magnetic order, or give one to a crystal that really has none."], "caution": "The crystal's structure or ground state is in some doubt; see the notes after the results.", "structure": {"cell": {"a": 4.44}, "sites": [["Fe", "4a", 0, 0, 0], ["N", "4c", 0.25, 0.25, 0.25]], "relaxed_in": "r²SCAN", "starting_structure": "a measured one from the Crystallography Open Database"}, "values": {"is_altermagnet": false, "largest_spin_moment_within_a_sphere_μB": 3.17}, "ground_state": {"method": "r²SCAN", "program": "dft", "energy_above_hull_meV_per_atom": 0, "magnetic_order": "antiferromagnetic"}, "notes_on_the_results": {"notes": ["In the calculated order, spins are opposed in 2/3 of the Fe–Fe pairs at 3.14 Å and in 1/3 at 4.44 Å. The real crystal's pattern can be another.", "It isn't an altermagnet, since a translation takes one spin's atoms to the other's, which makes the two spins' bands the same at every k-point. None of the orders that were searched is one.", "The remaining notes are on the crystal's structure and ground state.", "Its volume ends 10% larger than in the measured structure from which it began, which is beyond the usual error.", "Calculated moments can open a gap as narrow as this crystal's in one that is really a metal, as r²SCAN's do in TaSe₂, though a real gap may also be wider."]}}